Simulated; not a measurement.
{"formula": "CrTa2Se4", "space_group": "C2/m", "property": "magnetic moments under pressure", "method": {"name": "r²SCAN, from cells of slightly less and more volume with the shape and atoms relaxed, at 0 K", "program": "dft", "known_error": "In our tests of r²SCAN on three strongly magnetic metals, the net moment's fall with pressure was within 12% of the measured one in two of them, but three times too small in YFe₂, and in 29 crystals whose d ln m/d ln V was 1 or more, another meta-GGA found no magnetic order in half, and typically differed by a factor of two in the rest."}, "notes": ["The values leave out spin–orbit coupling.", "The remaining notes are on the crystal's structure and ground state.", "Without a U, r²SCAN can turn an insulating sulfide or selenide with moments into a metal, as r²SCAN did GaV₄S₈ in our tests, though most such metals had no gap in HSE06 either.", "r²SCAN can give a metal moments that are too large, or that the real one lacks, and can choose the wrong order.", "r²SCAN puts the magnetic metals Cr, Fe and Co too low in energy beside many of their compounds, so this crystal's energy above the hull may be too high."], "structure": {"cell": {"a": 13.846, "b": 3.489, "c": 6.328, "beta": 114.89}, "sites": [["Cr", "2a", 0, 0, 0], ["Ta", "4i", 0.256, 0, 0.3226], ["Se", "4i", 0.1025, 0, 0.453], ["Se", "4i", 0.3606, 0, 0.0183]], "relaxed_in": "r²SCAN", "starting_structure": "a guess, made by putting other elements into a known structure and scaling its cell"}, "values": {"log_moment_slope_with_log_volume": 0.67, "hydrostatic_bulk_modulus_GPa": 81.8}, "ground_state": {"method": "r²SCAN", "program": "dft", "energy_above_hull_meV_per_atom": 35, "magnetic_order": "antiferromagnetic"}, "notes_on_the_results": {"notes": ["With 2% less and more volume (steps of 0.02 in ln V), and the shape and atoms relaxed, in the same magnetic order, the pressure changes by +1.73 and −1.54 GPa, which is a bulk modulus of 81.8 GPa. Each 1% of volume changes a by 0.42%, b by 0.29% and c by 0.29%, and the angles too.", "The integral of the spin density's size, which is 0.60 μB per atom, changes by −1.36% when squeezed and by +1.34% when stretched, so d ln m/d ln V is 0.67."]}, "run_times": {"this_property": ["r²SCAN relaxation in a fixed cell, 9 runs (14 atoms, 400 k-points, spin-polarised): from 67 s (3 steps) to 1.9 min (5 steps) on 16 vCPUs (Intel Xeon), summing to 13 min."]}}